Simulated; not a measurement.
{"formula": "Fe2Co", "space_group": "Cmmm", "property": "magnetic moments under pressure", "method": {"name": "r²SCAN, from cells of slightly less and more volume with the shape and atoms relaxed, at 0 K", "program": "dft", "known_error": "In our tests of r²SCAN on three strongly magnetic metals, the net moment's fall with pressure was within 12% of the measured one in two of them, but three times too small in YFe₂, and in 29 crystals whose d ln m/d ln V was 1 or more, another meta-GGA found no magnetic order in half, and typically differed by a factor of two in the rest."}, "notes": ["The remaining notes are on the crystal's structure and ground state.", "r²SCAN puts the magnetic metals Cr, Fe and Co too low in energy beside many of their compounds, so one that has been made can seem unstable, most of all where that element is among its competing phases.", "r²SCAN can give a metal moments that are too large, or that the real one lacks, and can choose the wrong order."], "caution": "The crystal's structure or ground state is in some doubt; see the notes after the results.", "structure": {"cell": {"a": 4.015, "b": 8.528, "c": 4.013}, "sites": [["Fe", "2a", 0, 0, 0], ["Fe", "2c", 0.5, 0, 0.5], ["Fe", "4i", 0, 0.3308, 0], ["Co", "4j", 0, 0.167, 0.5]], "relaxed_in": "r²SCAN", "starting_structure": "a calculated one from the Alexandria database"}, "values": {"log_moment_slope_with_log_volume": 0.41, "hydrostatic_bulk_modulus_GPa": 198}, "ground_state": {"method": "r²SCAN", "program": "dft", "energy_above_hull_meV_per_atom": 39, "magnetic_order": "ferromagnetic"}, "notes_on_the_results": {"notes": ["With 2% less and more volume (steps of 0.02 in ln V), and the shape and atoms relaxed, in the same magnetic order, the pressure changes by +4.10 and −3.82 GPa, which is a bulk modulus of 198 GPa. Each 1% of volume changes a by 0.33%, b by 0.34% and c by 0.33%.", "The integral of the spin density's size, which is 2.73 μB per atom, changes by −0.87% when squeezed and by +0.77% when stretched, so d ln m/d ln V is 0.41. The net moment changes by −0.046 and +0.035 μB per formula unit.", "The remaining notes are on the crystal's structure and ground state.", "Another structure of this formula, one from Alexandria in space group Cmmm too but with its atoms arranged differently, lies 37 meV per atom below the crystal."]}, "run_times": {"this_property": ["r²SCAN relaxation in a fixed cell, 6 runs (6 atoms, 1,152 k-points, spin-polarised): from 13 s (1 step) to 19 s (3 steps) on 16 vCPUs (AMD EPYC), summing to 97 s."]}}